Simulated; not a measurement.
{"formula": "MgZr2Ir2", "space_group": "Immm", "property": "optical response and colour of a metal", "method": {"name": "r²SCAN", "program": "dft", "known_error": "In our tests on 21 metals, its reflectance near 633 nm missed the measured one by 4 percentage points in the median, but by 19 to 28 in copper, TiN and AuAl₂, and in an earlier test by 38 in VN."}, "notes": ["The spectrum is that of independent particles, without local fields or spin–orbit coupling. The free electrons' damping isn't calculated, but taken as 0.1 eV. The transitions between bands are smeared by 0.1 eV, and their lifetimes, which would smooth peaks and dips, are left out.", "A reflectance is a flat surface's at normal incidence, and the colour is that of its mirror reflection in daylight. They and ε are means over polarisations. The film is free-standing and has that mean ε, and the sunlight is AM1.5G. The sphere is far smaller than the wavelength, and a value for a range is a mean over photon energy. The dip is the lowest clear local minimum from 390 to 750 nm, and its place is only rough.", "The lowest plasmon is taken as the first energy at which ε₁ rises through zero with an ε₂ under 2, or under 5 if that zero is sharp. The strongest peak of energy loss can lie far higher. Over 8 eV ε₁ often grazes zero, so the plasmon can be many eV wide, and another zero could have counted. Its energy hasn't been tested against measurement."], "structure": {"cell": {"a": 4.343, "b": 5.677, "c": 7.526}, "sites": [["Mg", "2a", 0, 0, 0], ["Zr", "4j", 0.5, 0, 0.3001], ["Ir", "4h", 0, 0.2338, 0.5]], "relaxed_in": "r²SCAN", "starting_structure": "a calculated one from the Alexandria database"}, "values": {"unscreened_plasma_energy_of_free_electrons_eV": 4.11, "least_unscreened_plasma_energy_over_polarisations_eV": 3.37, "polarisation_of_plasmon_and_onset": "along a", "lowest_plasmon_eV": 11.8, "interband_onset_eV": null, "reflectance_percent": {"450 nm": 48, "550 nm": 41, "633 nm": 47, "650 nm": 48}, "permittivity_at_633_nm": {"ε1": 2.8, "ε2": 15}, "dip_in_reflectance": {"wavelength_nm": 540, "reflectance_percent": 41}, "interband_ε2": {"0.5 eV": 46, "0.75 eV": 29, "1 eV": 24, "1.25 eV": 29, "1.5 eV": 24, "2 eV": 14, "3 eV": 16, "5 eV": 11}, "colour_CIELAB": {"L*": 72, "a*": 5, "b*": -4, "C*": 6}, "sunlight_absorbed_by_an_opaque_piece_percent": 46, "daylight_through_a_10_nm_film_percent": 31, "width_of_hyperbolic_range_eV": 0.0, "absorption_of_a_small_sphere_in_water_um2_per_um3": {"400 to 700 nm": 13, "700 to 1350 nm": 5.8}, "mean_interband_ε2_from_800_to_2500_nm": 29}, "ground_state": {"method": "r²SCAN", "program": "dft", "energy_above_hull_meV_per_atom": 50, "magnetic_order": "none"}, "notes_on_the_results": {"notes": ["The free electrons' plasma energy is 4.11 eV (4.7 along a, 3.4 along b and 4.1 along c). The plasmon is given for light polarised along a, where the crystal conducts best. That polarisation's ε₁ first rises through zero at 1.94 eV, but with an ε₂ of 12 that is too damped to count as a plasmon. The lowest zero that is sharp, or has little loss, is the plasmon at 11.80 eV.", "Up to 8 eV, the mean ε₂ of the transitions between bands has a local peak of 18 at 2.7 eV. For light polarised along a, the ε₂ of the transitions between bands is already over 1 at 0.3 eV, the lowest energy that is looked at, so no onset is given. A clear window, in which it stays under 1 just above the plasmon, is looked for only where the plasmon lies under 5 eV.", "At 633 nm, depending on the polarisation, it reflects 45% along a, 47% along b and 48% along c, a contrast of 3 points.", "Between 0.5 and 5 eV, a small sphere of it in water absorbs with its most prominent peak at 2.12 eV, where its cross-section for each volume is 14 μm² per μm³ and ε is 0.83 + 11i for the polarisation that absorbs most. By 5 eV that cross-section has risen further, to 49. The sphere's plasmon needs ε₁ near −3.5 and a small ε₂.", "From 0.64 eV to 1.95 eV, ε₁ is negative for one polarisation and positive for another, and that is the widest of several such stretches. But to count as hyperbolic it has to be larger in size than ε₂ in both, and no such range is 0.05 eV wide. Within that stretch it comes nearest at 0.84 eV, where ε is −20 + 29i along a, 14 + 21i along b and −16 + 34i along c."]}, "run_times": {"this_property": ["r²SCAN single point with independent-particle optics (5 atoms, 600 k-points, 83 bands, k·p interpolation between the k-points): 85 s on 4 vCPUs (Intel Xeon)."]}}